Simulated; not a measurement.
{"formula": "Cs2HgTe2", "space_group": "I4/mmm", "property": "refractive index and optical absorption", "method": {"name": "r²SCAN+rVV10 by independent particles, moved to HSE06's gap, without excitons, local fields, phonons or spin–orbit coupling", "program": "dft", "known_error": "In our tests on 54 crystals with direct gaps over 1.2 eV, it missed the refractive index measured below the gap by 3% on average, while Abbe numbers were about a quarter too high, and absorption near the edge was often only half the measured."}, "notes": ["If p, d or f levels of Hg and Te form a band edge, spin–orbit coupling mixes them, which can brighten a weak or forbidden transition, though not one that parity forbids, and can shrink the spread between polarisations.", "The onsets share the error of HSE06's gap. In our tests on 150 semiconductors to which it gave 1 to 4 eV, HSE06 missed the measured gap by 0.3 eV on average, and was up to about 1 eV too narrow in ionic ones.", "The remaining notes are on the crystal's structure and ground state.", "The gap in r²SCAN+rVV10 is typically 20 to 30% too narrow, by our tests.", "With spin–orbit coupling a gap in r²SCAN+rVV10 is usually too narrow, so it needn't be nearer the real one than the gap without."], "caution": "Some of these results are doubtful; see the notes after them.", "values": {"refractive_index_at_long_wavelengths": 2.01, "electronic_permittivity": 4.04, "refractive_index_at_589_nm": 2.15, "refractive_index_at_589_nm_by_polarisation": {"across c": 1.88, "along c": 2.62}, "birefringence_at_long_wavelengths": 0.561, "birefringence_at_589_nm": 0.745, "abbe_number": null, "onset_of_direct_absorption_at_1_per_μm_eV": 2.96, "onset_above_band_gap_eV": 0.58, "onset_of_direct_absorption_at_10_per_μm_eV": 3.27, "direct_absorption_at_589_nm_per_μm": 0, "efficiency_of_an_ideal_solar_cell_0.5_μm_thick_by_direct_absorption_percent": 4.9}, "structure": {"cell": {"a": 5.493, "c": 18.121}, "sites": [["Cs", "4e", 0, 0, 0.3516], ["Hg", "2a", 0, 0, 0], ["Te", "4e", 0, 0, 0.1437]], "relaxed_in": "r²SCAN+rVV10", "starting_structure": "a calculated one, made by putting other elements into a structure from the Materials Project or the Crystallography Open Database and relaxing it with the learned potential PET-OMat"}, "ground_state": {"method": "r²SCAN+rVV10", "program": "dft", "energy_above_hull_meV_per_atom": 80, "magnetic_order": "none"}, "notes_on_the_results": {"notes": ["Every transition is moved up by 0.52 eV, which makes the least direct gap 2.47 eV, as in HSE06. The band gap in HSE06 is 2.38 eV, and without phonons nothing is absorbed between the two.", "The transition across r²SCAN+rVV10's least direct gap, at Γ, is forbidden or nearly so: its Kane energy 2|p|²/m is under 0.01 eV. The first transition at that point whose mean Kane energy is 1 eV or more lies 0.43 eV higher.", "Direct absorption that is under 1 per μm, but can still matter in a thick piece, begins at the least direct gap of 2.47 eV.", "Some polarisation reaches 1 per μm at 2.91 eV, and at 3.00 eV all of them do, a spread of 0.09 eV. By axis, it is first reached at 2.91 eV across c and 3.00 eV along c.", "Up to 9 eV, the mean ε₂, smoothed by 0.1 eV, has peaks of 10 at 5.0 eV and 5.2 at 6.8 eV.", "The mean index rises by 0.1415 from 656 to 486 nm, for an Abbe number of 8.2, which doesn't count, since the crystal absorbs at or near those wavelengths.", "Sunlight (AM1.5G) offers 7.8 mA/cm² above the band gap of 2.38 eV, of which a film 500 nm thick on a mirror, with no reflection at its front, absorbs 2.6 by direct transitions. With only the radiative loss of a perfect absorber with that gap, a film's efficiency would be 4.9%.", "Spin–orbit coupling, which is left out, narrows the least direct gap by 0.27 eV, and may move the onsets by as much.", "The remaining notes are on the crystal's structure and ground state.", "The crystal lies 80 meV per atom above another structure of this formula, one from our own calculations in space group Ibam."]}, "run_times": {"this_property": ["HSE06 single point with band energies (5 atoms, 75 k-points, bands at 5 k-points): 23 s on 16 vCPUs (AMD EPYC).", "r²SCAN+rVV10 single point with independent-particle optics (5 atoms, 75 k-points, 80 bands, k·p interpolation between the k-points): 64 s on 4 vCPUs (Intel Xeon).", "r²SCAN+rVV10 single point with independent-particle optics (5 atoms, 75 k-points, 1 k-point for the optics, 14 empty bands): 13 s on 4 vCPUs (AMD EPYC).", "Together these used 11 vCPU-minutes."]}}